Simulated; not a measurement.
{"series": "Guests as interstitials at the metastable form of the coincidence interface of tetragonal MoSi2(110) with O-terminated α-quartz SiO2(0001)", "what_changes": "the guest", "about": "These values are gathered from the members' own records, and the series may have further members that aren't given here. A pair of members is compared in the methods that have both. The methods disagree on it if two put it in opposite orders, each by more than any stated margin, and it's otherwise too close to tell if one is within that margin. Signs are counted likewise. A percentage is null where the mean size is within the margin. Agreement between methods doesn't show that they're right.", "quantities": [{"quantity": "segregation energy, in eV: the guest's lowest form at the interface less its lowest in the bulk, so negative where it's bound", "methods_and_checks": ["r²SCAN relaxations, from a learned potential's search, with the other methods as single points on those structures, scaled to their own lattices. They're at 0 K, with one guest in a small periodic cell. A guest is kept to its named sort of site, in the bulk too, though it may prefer another. In our tests on 6 cases at interfaces, twice the area moved the lowest segregation energy by 0.04 eV on average (8% of the mean size, and at most 0.11 eV), and the change in the work of separation by 0.07 eV on average (8% of the mean size, and at most 0.18 eV). Harder searches on other potentials found a form over 0.05 eV lower, in the bulk or at the interface, in none of 20 random cases, and on the faces in 4 of 20. None of those tests had a compound wire or SiO2. An added guest in a conducting compound has many forms. The perfect crystal's energy, from which a segregation energy counts, is corrected to a cell of 432 sites, by a method's own change there, or else by that of r²SCAN (or RPBE, for RPBE+D4). In MoSi2 and WSi2 a defect's energy can converge slowly with the cell's size. So a weak binding's sign may differ at a lower coverage. Too few measurements could be compared to pass or fail our segregation energies at interfaces. Against the only one, a loosely measured enthalpy at Al's interface with Al₂O₃, r²SCAN bound the guest too weakly, by 57% of the measured size."], "members": [{"member": "H as an interstitial", "note": "The clean interface is only metastable. In r²SCAN, at the interface, the cell without the guest is magnetic, which may be an artefact.", "r²SCAN": -1.87, "PBEsol": -1.65, "RPBE": -1.66}, {"member": "B as an interstitial", "note": "The clean interface is only metastable. In r²SCAN, at the interface, the cell without the guest is magnetic, which may be an artefact.", "r²SCAN": -2.08, "PBEsol": -2.05, "RPBE": -1.84}, {"member": "C as an interstitial", "note": "The clean interface is only metastable. In r²SCAN, at the interface, the final single point has forces of up to 0.30 eV/Å, so the form may lie somewhat lower. In r²SCAN, at the interface, the cell without the guest is magnetic, which may be an artefact.", "r²SCAN": -4.6, "PBEsol": -4.11, "RPBE": -4.07}, {"member": "N as an interstitial", "note": "The clean interface is only metastable. In r²SCAN, at the interface, the cell without the guest is magnetic, which may be an artefact.", "r²SCAN": -4.65, "PBEsol": -4.26, "RPBE": -4.15}, {"member": "O as an interstitial", "note": "The clean interface is only metastable. In r²SCAN, at the interface, the cell without the guest is magnetic, which may be an artefact.", "r²SCAN": -5.33, "PBEsol": -4.91, "RPBE": -4.89}, {"member": "F as an interstitial", "note": "The clean interface is only metastable. In r²SCAN, at the interface, the cell without the guest is magnetic, which may be an artefact.", "r²SCAN": -6.83, "PBEsol": -6.71, "RPBE": -6.52}], "agreement": {"margin": 0.05, "all methods": {"on_each_member's_sign": {"agree": 6, "disagree": 0}, "on_each_pair's_order": {"agree": 14, "disagree": 0, "too_close_to_tell": 1}}, "PBEsol against r²SCAN": {"on_each_member's_sign": {"agree": 6, "disagree": 0}, "on_each_pair's_order": {"agree": 14, "disagree": 0, "too_close_to_tell": 1}, "mean_difference": 0.278, "mean_absolute_difference_as_percent_of_the_mean_size": 6.6, "mean_absolute_difference_in_changes_between_members_as_percent_of_their_mean_size": 9.7}, "RPBE against r²SCAN": {"on_each_member's_sign": {"agree": 6, "disagree": 0}, "on_each_pair's_order": {"agree": 14, "disagree": 0, "too_close_to_tell": 1}, "mean_difference": 0.372, "mean_absolute_difference_as_percent_of_the_mean_size": 8.8, "mean_absolute_difference_in_changes_between_members_as_percent_of_their_mean_size": 7.3}}}, {"quantity": "change in the ideal work of separation, in eV for each guest, when the interface is parted into two free faces, with the guest on the face of the wire", "methods_and_checks": ["r²SCAN relaxations, from a learned potential's search, with the other methods as single points on those structures, scaled to their own lattices. They're at 0 K, with one guest in a small periodic cell. A guest is kept to its named sort of site, in the bulk too, though it may prefer another. In our tests on 6 cases at interfaces, twice the area moved the lowest segregation energy by 0.04 eV on average (8% of the mean size, and at most 0.11 eV), and the change in the work of separation by 0.07 eV on average (8% of the mean size, and at most 0.18 eV). Harder searches on other potentials found a form over 0.05 eV lower, in the bulk or at the interface, in none of 20 random cases, and on the faces in 4 of 20. None of those tests had a compound wire or SiO2. An added guest in a conducting compound has many forms. This sort missed its lab check, of the sign of a guest's effect on adhesion. With the guest in the lowest form that counted on either face, r²SCAN (in some cases r²SCAN+rVV10) had the right sign in 12 of 13 cases where it lowers a measured adhesion, and in 6 of 11 where it raises one (3 of 11 before we found values on oxides' faces unsound, and stopped counting them). With the guest kept on the wire's face those were 9 of 13 and 9 of 11. Most of the measurements are loose, and a bare face can be far more reactive than a real one."], "members": [{"member": "H as an interstitial", "note": "The clean interface is only metastable. In r²SCAN, at the interface, the cell without the guest is magnetic, which may be an artefact. Relaxed again without the guest, the host of the form on the MoSi2 ends in another form, 0.27 eV below the clean parted cell in r²SCAN. The guest's energies there count from that host. If it takes that form only once the guest has gone, they're too high by as much. In r²SCAN, PBEsol and RPBE, on the faces, the cell without the guest is magnetic, and the guest can change its moments. The clean MoSi2 parts more easily within itself, so this isn't where the joint would break, and its own atoms may also gain by staying on the other face. So its faces are metastable, and the value of a guest that disturbs them is unsure by up to about 1.0 eV. The bare oxygen-rich face is far more reactive than a real one, and the lowest way of pairing its oxygens wasn't searched for.", "r²SCAN": -0.01, "PBEsol": -0.08, "RPBE": -0.07}, {"member": "B as an interstitial", "note": "The clean interface is only metastable. In r²SCAN, at the interface, the cell without the guest is magnetic, which may be an artefact. In r²SCAN, PBEsol and RPBE, on the faces, the cell without the guest is magnetic, and the guest can change its moments. The clean MoSi2 parts more easily within itself, so this isn't where the joint would break, and its own atoms may also gain by staying on the other face. So its faces are metastable, and the value of a guest that disturbs them is unsure by up to about 1.0 eV. The bare oxygen-rich face is far more reactive than a real one, and the lowest way of pairing its oxygens wasn't searched for.", "r²SCAN": -0.32, "PBEsol": -0.25, "RPBE": -0.39}, {"member": "C as an interstitial", "note": "The clean interface is only metastable. In r²SCAN, at the interface, the final single point has forces of up to 0.30 eV/Å, so the form may lie somewhat lower. In r²SCAN, at the interface, the cell without the guest is magnetic, which may be an artefact. In r²SCAN, PBEsol and RPBE, on the faces, the cell without the guest is magnetic, and the guest can change its moments. The clean MoSi2 parts more easily within itself, so this isn't where the joint would break, and its own atoms may also gain by staying on the other face. So its faces are metastable, and the value of a guest that disturbs them is unsure by up to about 1.0 eV. The bare oxygen-rich face is far more reactive than a real one, and the lowest way of pairing its oxygens wasn't searched for.", "r²SCAN": 0.61, "PBEsol": 0.43, "RPBE": 0.42}, {"member": "N as an interstitial", "note": "The clean interface is only metastable. In r²SCAN, at the interface, the cell without the guest is magnetic, which may be an artefact. Relaxed again without the guest, the host of the form on the MoSi2 ends in another form, 0.15 eV below the clean parted cell in r²SCAN. The guest's energies there count from that host. If it takes that form only once the guest has gone, they're too high by as much. In r²SCAN, PBEsol and RPBE, on the faces, the cell without the guest is magnetic, and the guest can change its moments. The clean MoSi2 parts more easily within itself, so this isn't where the joint would break, and its own atoms may also gain by staying on the other face. So its faces are metastable, and the value of a guest that disturbs them is unsure by up to about 1.0 eV. The bare oxygen-rich face is far more reactive than a real one, and the lowest way of pairing its oxygens wasn't searched for.", "r²SCAN": 0.64, "PBEsol": 0.71, "RPBE": 0.55}, {"member": "O as an interstitial", "note": "The clean interface is only metastable. In r²SCAN, at the interface, the cell without the guest is magnetic, which may be an artefact. In a form that counts on the faces, the pushed Si atom lies 4.8 Å from the guest. So they're nearly two separate defects, which may gain more by parting further than was allowed. In r²SCAN, PBEsol and RPBE, on the faces, the cell without the guest is magnetic, and the guest can change its moments. The clean MoSi2 parts more easily within itself, so this isn't where the joint would break, and its own atoms may also gain by staying on the other face. So its faces are metastable, and the value of a guest that disturbs them is unsure by up to about 1.0 eV. The bare oxygen-rich face is far more reactive than a real one, and the lowest way of pairing its oxygens wasn't searched for.", "r²SCAN": 0.43, "PBEsol": 0.35, "RPBE": 0.12}, {"member": "F as an interstitial", "note": "The clean interface is only metastable. In r²SCAN, at the interface, the cell without the guest is magnetic, which may be an artefact. In r²SCAN, PBEsol and RPBE, on the faces, the cell without the guest is magnetic, and the guest can change its moments. The clean MoSi2 parts more easily within itself, so this isn't where the joint would break, and its own atoms may also gain by staying on the other face. So its faces are metastable, and the value of a guest that disturbs them is unsure by up to about 1.0 eV. The bare oxygen-rich face is far more reactive than a real one, and the lowest way of pairing its oxygens wasn't searched for.", "r²SCAN": -0.15, "PBEsol": -0.34, "RPBE": -0.45}], "agreement": {"margin": 0.05, "all methods": {"on_each_member's_sign": {"agree": 5, "disagree": 0, "too_close_to_tell": 1}, "on_each_pair's_order": {"agree": 13, "disagree": 1, "too_close_to_tell": 1}}, "PBEsol against r²SCAN": {"on_each_member's_sign": {"agree": 5, "disagree": 0, "too_close_to_tell": 1}, "on_each_pair's_order": {"agree": 13, "disagree": 1, "too_close_to_tell": 1}, "mean_difference": -0.0633, "mean_absolute_difference_as_percent_of_the_mean_size": 30.6, "mean_absolute_difference_in_changes_between_members_as_percent_of_their_mean_size": 27.4}, "RPBE against r²SCAN": {"on_each_member's_sign": {"agree": 5, "disagree": 0, "too_close_to_tell": 1}, "on_each_pair's_order": {"agree": 13, "disagree": 1, "too_close_to_tell": 1}, "mean_difference": -0.17, "mean_absolute_difference_as_percent_of_the_mean_size": 47.2, "mean_absolute_difference_in_changes_between_members_as_percent_of_their_mean_size": 27.1}}}]}